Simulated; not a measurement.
{"formula": "Cu10Hg3Zn2Sn5S20", "space_group": "C2", "property": "surface energy and band edges", "of": {"face": "(3 1 -2)", "terminations": ["Cu10Hg3Zn2Sn5, with S at 0.50 Å beneath it as cut", "19 S, with S at 0.31 Å beneath it as cut"]}, "method": {"name": "r²SCAN on a slab", "program": "dft"}, "notes": ["The cut breaks 3.8 Cu–S (2.29 to 2.31 Å), 1.9 Sn–S (2.44 to 2.45 Å), 1.1 Hg–S (2.56 to 2.57 Å) and 0.8 Zn–S (2.36 Å) bonds per nm², for the two new faces together.", "The slab's two sides differ, so its energy and stress are their means, and any pair of numbers is in the order of the terminations.", "The slab is bare and stoichiometric. A learned potential (PET-OMat) chose its cut.", "The values leave out spin–orbit coupling.", "The remaining notes are on the crystal's structure and ground state.", "r²SCAN puts Cu's and Ag's filled d levels too high, so such a compound's gap is typically 0.6 to 1.1 eV too narrow, and can close."], "caution": "Some of these results are doubtful; see the notes after them.", "values": {"mean_surface_energy_J_per_m2": null, "ionisation_energy_eV": null, "electron_affinity_eV": null}, "structure": {"cell": {"a": 12.218, "b": 5.508, "c": 24.617, "beta": 90.49}, "sites": [["Cu", "4c", -0.0058, 0, 0.2557], ["Cu", "4c", 0.105, 0.5008, 0.6449], ["Cu", "4c", 0.0957, 0.5053, 0.1529], ["Cu", "4c", 0.1979, 0.0042, 0.0504], ["Cu", "4c", 0.202, -0.0039, 0.5485], ["Hg", "2a", 0, 0.5002, 0], ["Hg", "4c", 0.2081, 0.5016, 0.7958], ["Zn", "4c", 0.0949, -0.0017, 0.4031], ["Sn", "2b", 0, 0.4981, 0.5], ["Sn", "4c", 0.1031, 0.0024, 0.8974], ["Sn", "4c", 0.1915, 0.5002, 0.3067], ["S", "4c", 0.0408, 0.7631, 0.8196], ["S", "4c", 0.0352, 0.7576, 0.3295], ["S", "4c", 0.0581, 0.2393, 0.5754], ["S", "4c", 0.0584, 0.2447, 0.0822], ["S", "4c", 0.1274, 0.2681, 0.2284], ["S", "4c", 0.1469, 0.2398, 0.7151], ["S", "4c", 0.1564, 0.7521, 0.4755], ["S", "4c", 0.1652, 0.7648, 0.9755], ["S", "4c", 0.2351, 0.7461, 0.1217], ["S", "4c", 0.2512, 0.7362, 0.6183]], "relaxed_in": "r²SCAN", "starting_structure": "a calculated one from the Materials Project", "slab": {"atoms": 240, "thickness_A": 19.0, "surface_cell": {"a": 10.28, "b": 25.46, "gamma": 87.1}}}, "ground_state": {"method": "r²SCAN", "program": "dft", "energy_above_hull_meV_per_atom": 8, "magnetic_order": "none"}, "notes_on_the_results": {"notes": ["Those differ slightly, which adds to the error of any difference between the runs, and can by itself fail a check.", "As cut, the slab seems to have an electric field inside, from a polar cut or from charge that passes between its sides, and it wasn't relaxed. Another termination of this face needn't have one. Such a field tilts a slab's levels, and makes its energy depend on its thickness. So its figures are unreliable, and none is given as a value.", "The remaining notes are on the crystal's structure and ground state.", "The ground state's band edges weren't searched for again with spin–orbit coupling, so its gap with that may be too wide."], "on_the_method": {"known_error": "None applies, since it gives no value."}}, "run_times": {"this_property": ["The learned potential PET-OMat, first guess at the structure, which DFT may not use (40 atoms): 13 s on 4 vCPUs (AMD EPYC).", "The learned potential PET-OMat, screening and relaxations of candidate slabs, 8 runs: from 8 s (at most 128 atoms) to 8.0 min (at most 128 atoms, 13 faces) on 16 vCPUs, summing to 23 min.", "r²SCAN single point, 38 runs: from 36 s (40 atoms, 55 k-points) to 17 min (120 atoms, 30 k-points, cell with vacuum) on 16 vCPUs, summing to 3.6 h.", "r²SCAN single point, 12 runs (cell with vacuum): from 11 min (240 atoms, 6 k-points) to 26 min (240 atoms, 18 k-points) on 32 vCPUs (Intel Xeon), summing to 3.5 h.", "r²SCAN single point, 3 runs (40 atoms): from 11 s (306 k-points) to 12 s (378 k-points) on one H100 GPU, summing to 35 s.", "r²SCAN single point, 3 runs: from 2.3 min (80 atoms, 36 k-points) to 11 min (120 atoms, 18 k-points, cell with vacuum) on 16 vCPUs (AMD EPYC), summing to 20 min.", "r²SCAN single point (80 atoms, 18 k-points, cell with vacuum): 7.6 min on 4 vCPUs (AMD EPYC).", "r²SCAN relaxation in a fixed cell, 3 runs (cell with vacuum, 5 steps): from 2.2 min (80 atoms, 8 k-points) to 17 min (120 atoms, 12 k-points) on 16 vCPUs, summing to 23 min.", "r²SCAN relaxation in a fixed cell, 2 runs (200 atoms, 12 k-points, cell with vacuum): 13 min (6 steps) and 17 min (7 steps) on 32 vCPUs (Intel Xeon).", "r²SCAN relaxation in a fixed cell, 16 runs (cell with vacuum): from 60 s (40 atoms, 16 k-points, 5 steps) to 17 min (120 atoms, 14 k-points, 6 steps) on 16 vCPUs, summing to 1.9 h.", "HSE06 single point with band energies (40 atoms, 15 k-points, bands at 1 k-point): 2.1 min on 32 vCPUs (Intel Xeon).", "HSE06 single point (40 atoms, 15 k-points): 3.8 min on 32 vCPUs (AMD EPYC).", "HSE06 single point with band energies (40 atoms, 15 k-points, bands at 5 k-points): 1.8 min on 32 vCPUs (AMD EPYC).", "r²SCAN single point with band energies, 5 runs: from 31 s (40 atoms, 25 k-points, bands at 1 k-point) to 21 min (160 atoms, 18 k-points, bands at 18 k-points, cell with vacuum) on 16 vCPUs (Intel Xeon), summing to 52 min.", "HSE06 single point, 6 runs (cell with vacuum): from 3.3 min (40 atoms, 12 k-points) to 14 min (80 atoms, 4 k-points) on 16 vCPUs, summing to 54 min.", "Together these used 268 vCPU-hours and 35 s of an H100.", "These runs were for 12 cuts of its faces together."]}}